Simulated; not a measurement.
{"formula": "LaScCu2Ge2", "space_group": "P-3m1", "property": "relaxed structure and formation energy", "method": {"name": "r²SCAN", "program": "dft", "known_error": "On alloys and other crystals with few anions or none in our tests, it missed measured formation enthalpies by 0.05 eV per atom and volumes by 1.5% on average. Its competing phases and elements may have used one too. Put on one zero, their energies agreed within 0.13 meV per atom in nine of ten, but about one magnetic run in fifty ended in another state."}, "notes": ["A learned potential took the relaxation's first steps, and DFT finished it. No distortion of lower symmetry was looked for, except any that an order of spins or orbitals brings, so the crystal may be unstable against one.", "The hull is built from a list of measured and predicted phases of these elements, in the same method. Most of those were relaxed by a learned potential and then loosely by DFT, which in a few left the potential's cell as it was.", "In our tests the cohesive energies of 22 transition metals missed by 0.4 eV per atom on average, and a compound carries its elements' errors in proportion.", "The states at the Fermi level are averaged over about 0.1 eV.", "The formation energy is relative to double hcp La, hcp Sc (ferromagnetic in r²SCAN, unlike the real metal; the moments lower that metal by about 40 meV per Sc atom), fcc Cu and diamond Ge.", "Our list of phases has no other structure of this formula, so none was compared."], "values": {"formation_energy_eV_per_atom": -0.73, "energy_above_hull_meV_per_atom": 0, "cohesive_energy_eV_per_atom": 4.65, "band_gap_eV": 0.0, "states_at_fermi_level_per_eV_per_atom": 0.31, "unenhanced_sommerfeld_coefficient_mJ_per_K2_per_mol_of_atoms": 0.74, "density_g_per_cm3": 6.66, "volume_Å3_per_atom": 18.96, "magnetic_order": "none", "dimensions_of_bonding": 3, "is_polar": false, "nearest_neighbours_Å": {"Cu–Ge": 2.46, "Sc–Cu": 2.78, "La–Ge": 3.19}, "neighbours": {"La": "6 Ge at 3.19 Å, 6 Cu at 3.38 Å and 2 Sc at 3.68 Å", "Sc": "6 Cu at 2.78 Å, 6 Ge at 2.93 Å and 2 La at 3.68 Å", "Cu": "4 Ge (3 at 2.46 and 1 at 2.97 Å), 3 Sc at 2.78 Å and 3 La at 3.38 Å", "Ge": "4 Cu (3 at 2.46 and 1 at 2.97 Å), 3 Sc at 2.93 Å and 3 La at 3.19 Å"}, "shortest_distances_of_other_pairs_Å": {"Cu–Cu": 3.62}, "lowest_mixture_of_other_formulas": [{"formula": "LaCuGe", "space_group": "P6_3/mmc", "share_of_atoms": 0.5, "formation_energy_eV_per_atom": -0.743, "structure_is_by_analogy": true}, {"formula": "ScCuGe", "space_group": "P-62m", "share_of_atoms": 0.5, "formation_energy_eV_per_atom": -0.706, "structure_is_from": "the Materials Project"}], "energy_above_that_mixture_meV_per_atom": -5}, "structure": {"cell": {"a": 4.224, "c": 7.363}, "sites": [["La", "1a", 0, 0, 0], ["Sc", "1b", 0, 0, 0.5], ["Cu", "2d", "1/3", "2/3", 0.318], ["Ge", "2d", "1/3", "2/3", 0.721]], "relaxed_in": "r²SCAN", "before_relaxation": {"source": "a calculated one from the Alexandria database", "space_group": "P-3m1", "cell": {"a": 4.264, "c": 7.314}, "sites": [["La", "1a", 0, 0, 0], ["Sc", "1b", 0, 0, 0.5], ["Cu", "2d", "1/3", "2/3", 0.3171], ["Ge", "2d", "1/3", "2/3", 0.7216]]}}, "notes_on_the_results": {"notes": ["The relaxed crystal is itself among the listed phases, one from Alexandria.", "No lower state came from starting with parallel or opposed spins."]}, "run_times": {"relaxation_and_ground_state": ["The learned potential PET-MAD, first guess at the structure, which DFT may not use (6 atoms): 10 s on 4 vCPUs (Intel Xeon).", "r²SCAN single point, 10 runs: from 10 s (6 atoms, 375 k-points, light settings) to 31 s (12 atoms, 225 k-points, spin-polarised, light settings) on 4 vCPUs (AMD EPYC), summing to 2.5 min.", "r²SCAN single point, 2 runs (12 atoms, spin-polarised, light settings): 17 s (250 k-points) and 19 s (288 k-points) on 16 vCPUs (AMD EPYC).", "r²SCAN relaxation (6 atoms, 375 k-points, 5 steps): 14 s on 4 vCPUs (AMD EPYC).", "r²SCAN single point with band energies (6 atoms, 450 k-points, bands at 238 k-points): 22 s on 4 vCPUs (AMD EPYC).", "Together these used 23 vCPU-minutes."]}}